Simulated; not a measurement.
{"formula": "Mg5RuZn6", "space_group": "Cmmm", "property": "relaxed structure and formation energy", "method": {"name": "r²SCAN", "program": "dft", "known_error": "On alloys and other crystals with few anions or none in our tests, it missed measured formation enthalpies by 0.05 eV per atom and volumes by 1.5% on average. Its competing phases and elements may have used any of our builds. Put on one zero, their energies agreed within 0.13 meV per atom in nine of ten, but about one magnetic run in fifty ended in another state."}, "notes": ["A learned potential took the relaxation's first steps, and DFT finished it. No distortion of lower symmetry was looked for, except any that an order of spins or orbitals brings, so the crystal may be unstable against one.", "The hull is built from a list of measured and predicted phases of these elements, in the same method. Most of those were relaxed by a learned potential and then loosely by DFT, which in a few left the potential's cell as it was.", "In our tests the cohesive energies of 22 transition metals missed by 0.4 eV per atom on average, and a compound carries its elements' errors in proportion.", "The states at the Fermi level are averaged over about 0.1 eV.", "A label such as Mg1 counts that element's sites, in the structure's order.", "The formation energy is relative to hcp Mg, hcp Ru and hcp Zn.", "Our list of phases has no other structure of this formula, so none was compared."], "values": {"formation_energy_eV_per_atom": -0.082, "energy_above_hull_meV_per_atom": 99, "cohesive_energy_eV_per_atom": 2.06, "band_gap_eV": 0.0, "states_at_fermi_level_per_eV_per_atom": 0.32, "unenhanced_sommerfeld_coefficient_mJ_per_K2_per_mol_of_atoms": 0.74, "density_g_per_cm3": 5.26, "volume_Å3_per_atom": 16.18, "magnetic_order": "none", "dimensions_of_bonding": 3, "is_polar": false, "nearest_neighbours_Å": {"Ru–Zn": 2.63, "Mg–Zn": 2.68}, "neighbours": {"Mg1": "8 Zn (4 at 2.73 and 4 at 2.81 Å), 2 Ru at 3.11 Å and 4 Mg at 3.30 Å", "Mg2": "8 Zn (4 at 2.81, 2 at 2.82 and 2 at 2.91 Å) and 6 Mg (2 at 3.08, 2 at 3.12 and 2 at 3.30 Å)", "Mg3": "8 Zn (2 at 2.68, 4 at 2.70 and 2 at 2.85 Å) and 2 Mg at 3.12 Å", "Ru": "8 Zn (4 at 2.63 and 4 at 2.70 Å) and 6 Mg (2 at 3.11 and 4 at 3.19 Å)", "Zn1": "6 Mg (2 at 2.68, 2 at 2.81 and 2 at 2.91 Å), 2 Ru at 2.70 Å and 6 Zn (1 at 2.91, 4 at 3.15 and 1 at 3.31 Å)", "Zn2": "1 Ru at 2.63 Å, 7 Mg at 2.70 to 2.85 Å and 3 Zn (1 at 2.93 and 2 at 3.15 Å)"}, "lowest_mixture_of_other_formulas": [{"formula": "Mg2RuZn3", "space_group": "R-3m", "share_of_atoms": 0.5, "formation_energy_eV_per_atom": -0.238, "structure_is_from": "Alexandria"}, {"formula": "MgZn2", "space_group": "P6_3/mmc", "share_of_atoms": 0.375, "formation_energy_eV_per_atom": -0.165, "structure_is_from": "the Materials Project"}, {"formula": "Mg", "share_of_atoms": 0.125}], "energy_above_that_mixture_meV_per_atom": 99}, "structure": {"cell": {"a": 4.539, "b": 13.743, "c": 6.225}, "sites": [["Mg", "2a", 0, 0, 0], ["Mg", "4i", 0, 0.3256, 0], ["Mg", "4j", 0, 0.3365, 0.5], ["Ru", "2d", 0, 0, 0.5], ["Zn", "4l", 0, 0.5, 0.2662], ["Zn", "8n", 0, 0.1587, 0.2643]], "relaxed_in": "r²SCAN", "before_relaxation": {"source": "a calculated one from the Alexandria database", "space_group": "Cmmm", "cell": {"a": 4.632, "b": 13.987, "c": 6.199}, "sites": [["Mg", "2a", 0, 0, 0], ["Mg", "4i", 0, 0.3252, 0], ["Mg", "4j", 0, 0.3364, 0.5], ["Ru", "2d", 0, 0, 0.5], ["Zn", "4l", 0, 0.5, 0.2643], ["Zn", "8n", 0, 0.1591, 0.2645]]}}, "notes_on_the_results": {"notes": ["No lower state came from starting with parallel or opposed spins."]}, "run_times": {"relaxation_and_ground_state": ["The learned potential PET-MAD, first guess at the structure, which DFT may not use (12 atoms): 11 s on 4 vCPUs (Intel Xeon).", "r²SCAN single point, 7 runs (12 atoms): from 6 s (162 k-points, light settings) to 14 s (162 k-points, spin-polarised, light settings) on 4 vCPUs (AMD EPYC), summing to 68 s.", "r²SCAN single point, 5 runs: from 7 s (12 atoms, 480 k-points) to 33 s (24 atoms, 96 k-points, spin-polarised, light settings) on 16 vCPUs, summing to 91 s.", "r²SCAN relaxation, 2 runs (12 atoms): 11 s (192 k-points, 6 steps) and 18 s (480 k-points, 5 steps) on 16 vCPUs.", "r²SCAN single point with band energies (12 atoms, 216 k-points, bands at 214 k-points): 7 s on 16 vCPUs (AMD EPYC).", "Together these used 39 vCPU-minutes."]}}